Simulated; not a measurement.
{"formula": "ZnSiSb2", "space_group": "I-42d", "property": "point defect", "of": {"defect": "interstitial H"}, "method": {"name": "DD-RSH-CAM supercell at one k-point, with the atoms held where r²SCAN+rVV10 left them after a search in PBEsol, and corrected for its size", "program": "Our DFT code for the hybrid's energies, with VASP 6.6.1 for the search and the defect's orbitals, our DFT code for the band gap and the permittivities, and pydefect 0.10.1 for the correction", "known_error": "Hydrogen's levels were 0.13 eV from measured ones on average in eight semiconductors. Those checks against measurement, and any on this hybrid's levels in the notes, took its energies from VASP, and weren't repeated with our DFT code's, which are used here."}, "notes": ["Charges from +1 to −1 were calculated, in a supercell of 48 atoms whose images lie 11.2 Å apart. There, at one mean-value k-point, away from Γ, VASP relaxed ten defect structures with PBEsol, and then, with r²SCAN+rVV10, the best at each charge that the defect held. A relaxation stops, often at its first step in the second functional, once it is predicted to gain under 4 meV more in the first or 8 meV in the second, and that gain is counted. One that runs out of steps may have up to 50 meV left. The size correction (after Kumagai and Oba) uses a static permittivity of 14.8 to 15.1 by axis.", "Only its likeliest places were calculated, so a lower one may have been missed. Only the nearest neighbours are listed, so longer bonds may be left out.", "The remaining notes are on the crystal's structure and ground state.", "Without spin–orbit coupling, a narrow gap in r²SCAN+rVV10 of a compound of Sb, Te, Hg or Tl can be too wide as well as too narrow.", "With spin–orbit coupling a gap in r²SCAN+rVV10 is usually too narrow, so it needn't be nearer the real one than the gap without."], "structure": {"cell": {"a": 6.038, "c": 11.898}, "sites": [["Zn", "4a", 0, 0, 0], ["Si", "4b", 0, 0, 0.5], ["Sb", "8d", 0.2541, 0.25, 0.125]], "relaxed_in": "r²SCAN+rVV10", "starting_structure": "a calculated one from the Alexandria database"}, "values": {"host_band_gap_eV": 1.09, "stable_charges": [1, -1], "transition_levels": [{"charges": "+1/-1", "above_valence_band_eV": 0.28, "below_conduction_band_eV": 0.8}]}, "ground_state": {"method": "r²SCAN+rVV10", "program": "our DFT code", "energy_above_hull_meV_per_atom": 40, "magnetic_order": "none"}, "notes_on_the_results": {"notes": ["VASP then ran DD-RSH-CAM on three of the defect's structures and on the perfect cell, with the atoms held. Those are the states that were stable in r²SCAN or might become so, and the hybrid hasn't tested any other charge. The valence-band top is the perfect cell's highest level, moved by r²SCAN's step from its k-point to the true top, and the gap of 1.1 eV is DD-RSH-CAM's by our DFT code. These values leave out spin–orbit coupling, which narrows the ground state's gap by 0.19 eV. DD-RSH-CAM's share of exact exchange falls from 100% at short range to 7% at long range, which is the inverse of the crystal's electronic permittivity, and is half way between at 0.4 Å. Our DFT code then ran each of VASP's DD-RSH-CAM supercells again, with its own PAW files, starting from VASP's spins, and sought no other spin. The hybrid's energies and forces, the potentials for its size corrections and the perfect cell's levels are all our DFT code's. VASP's runs give only the shapes and heights of the defect's orbitals, which decide whether a state counts, and the atoms' shares of the spin.", "As the Fermi level rises through the gap, the defect's charge goes from +1 to −1. (+1/−1) lies 0.28 eV above the valence-band top and 0.80 eV below the conduction-band bottom. It takes more than one electron at once (negative U), and there the charge 0 lies 0.27 eV higher by a hydrogen-like estimate.", "Counting from the valence-band top, the study from r²SCAN+rVV10's energies, in HSE06's gap of 1.2 eV, has (+1/−1) at 0.25 eV. That puts (+1/−1) 0.92 eV below HSE06's conduction-band bottom.", "At a charge of +1, it has 1 Sb at 1.74 Å and 1 Zn at 1.80 Å. At a charge of −1, it has 1 Si at 1.50 Å, and one Si atom has moved 0.8 Å towards it."]}, "run_times": {"this_property": ["Our DFT code, r²SCAN DFPT permittivity and Born charges with their ground state (8 atoms, 5×5×5 k-mesh, 9×9×9 k-mesh for the density and further k-points of its own for the field's response): 1.9 min on 16 vCPUs (AMD EPYC).", "Our DFT code, RPA@r²SCAN dielectric matrix at one q-point with its ground state (8 atoms, 4 k-points, 905 empty bands, 150 eV screening cutoff): 30 s on 16 vCPUs (Intel Xeon).", "Our DFT code, DD-RSH-CAM single point (8 atoms, 75 k-points): 59 s on 16 vCPUs (Intel Xeon).", "Our DFT code, DD-RSH-CAM's screened stand-in single point with band energies (8 atoms, 75 k-points, bands at 5 k-points): 1.8 min on 16 vCPUs (Intel Xeon).", "Our DFT code, r²SCAN single point, 2 runs (8 atoms): 7 s (75 k-points) and 12 s (200 k-points) on 4 vCPUs (AMD EPYC).", "Our DFT code, r²SCAN single point with band energies, 2 runs (8 atoms, 5×5×5 k-mesh): 12 s (bands at 24 k-points) and 17 s (bands at 70 k-points) on 4 vCPUs (AMD EPYC).", "Our DFT code, HSE06 single point with band energies (8 atoms, 75 k-points, bands at 5 k-points): 73 s on 16 vCPUs (Intel Xeon).", "Our DFT code, r²SCAN single point with band energies (8 atoms, 5×5×5 k-mesh, bands at 4 k-points): 13 s on 4 vCPUs (Intel Xeon).", "Our DFT code, r²SCAN DFPT Γ-point phonons, permittivity and Born charges with their ground state (8 atoms, 5×5×5 k-mesh, 9×9×9 k-mesh for the density and further k-points of its own for the field's response): 2.8 min on 16 vCPUs (Intel Xeon).", "pydefect, finite-size charge corrections, 14 runs: 2 to 3 s each on 4 vCPUs (AMD EPYC), summing to 35 s.", "Our DFT code, DD-RSH-CAM single point of a supercell, 4 runs (1 k-point): from 5.7 min (49 atoms) to 12 min (49 atoms, spin-polarised) on 4 vCPUs (Intel Xeon), summing to 31 min.", "Its runs, timed or not, include those on the perfect crystal, and the semilocal search for the defect's structures."]}}